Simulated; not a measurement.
{"formula": "Y2RhSi2", "space_group": "C2/m", "property": "dilute substitutional solute", "of": {"solute": "Mg"}, "method": {"name": "r²SCAN supercell, relaxed in a fixed cell and corrected for its strain", "program": "dft", "known_error": "In pure non-magnetic metals, plain r²SCAN missed 22 measured heats of solution by 0.13 eV on average and up to 0.5, 32 changes of volume by 0.6 Å³ and up to 3.8, with transition metals' the worst, and 18 bindings with a vacancy by 0.07 eV and up to 0.2, and all three heats at saturation were 0.3 to 0.7 eV too high; no compound was checked; no magnet was checked in this functional."}, "notes": ["One atom of Mg took the place of one of Si or Rh or Y in a ferromagnetic supercell of 50 atoms that repeats every 10.1 Å, and the atoms were relaxed in the fixed cell. Each of five unlike sites was calculated.", "An element's sites are numbered in the order in which the structure lists them.", "The remaining notes are on the crystal's structure and ground state.", "r²SCAN can give a metal moments that are too large, or that the real one lacks, and can choose the wrong order."], "values": {"replaces": "Si", "site": ["Si", "4i", 0.3576, 0, 0.9352], "heat_of_solution_from_its_element_eV": 0.49, "chemical_potential_of_the_replaced_atom_for_that_heat_from_its_element_eV": -1.41, "heat_of_solution_at_saturation_eV": 0.78, "change_of_volume_Å3_per_solute_atom": 8.6}, "structure": {"cell": {"a": 10.627, "b": 4.199, "c": 10.063, "beta": 119.04}, "sites": [["Y", "4i", 0.0031, 0, 0.1776], ["Y", "4i", 0.1861, 0, 0.6043], ["Rh", "4i", 0.2714, 0, 0.1205], ["Si", "4i", 0.3576, 0, 0.9352], ["Si", "4i", 0.4943, 0, 0.6231]], "relaxed_in": "r²SCAN", "starting_structure": "a calculated one from the Materials Project"}, "ground_state": {"method": "r²SCAN", "program": "dft", "energy_above_hull_meV_per_atom": 0, "magnetic_order": "ferromagnetic"}, "notes_on_the_results": {"notes": ["Its heat of solution on Si1 is 0.49 eV, counted from hcp Mg (space group P6_3/mmc). That is for the growth of the host that favours the solute most, with a chemical potential, counted from the element at 0 K, of −1.41 eV for Si, in equilibrium with solid Y₅Si₃ from the Materials Project and solid Y₄Rh₄Si₃ (structure by analogy). The heat would be 0.59 eV on Rh, 0.73 eV on Y1, 0.80 eV on Y2 and 0.99 eV on Si2, in the growth that favours each. So those differences needn't be site preferences. The Mg prefers the site of Si1 to that of Rh by 0.13 eV where the host is grown poorest in Si, the site of Si1 to that of Rh by 0.07 eV where it is poorest in Rh, and the site of Rh to that of Y1 by 0.13 eV where it is poorest in Y. At saturation the heat on Si1 is 0.78 eV, with chemical potentials, counted from the elements at 0 K, of −0.29 eV for Mg and −1.41 eV for Si, in equilibrium with solid Y₂MgSi₂ from the Materials Project, solid Y₄Rh₄Si₃ (structure by analogy) and solid Y₅Si₃ from the Materials Project. That heat depends on how stable solid Y₄Rh₄Si₃ really is, for which only a predicted structure was used. The higher the heat at saturation, the less dissolves.", "With the Mg on Si1, relaxing moves the nearest atoms: 3 Rh by 0.19 Å outwards on average; 1 Si by 0.06 Å outwards. The Mg ends 0.10 Å off the site, and as nearest neighbours has 3 Rh at 2.55 to 2.59 Å, 1 Si at 2.79 Å and 3 Y at 3.01 to 3.04 Å. By the cell's stress and the host's bulk modulus, each atom of Mg would swell the crystal by 8.6 Å³, or 44% of a mean atom's volume. For the fixed cell's strain, 0.02 eV has been taken off its energy there. The Mg has next to no moment. It changes the crystal's net moment by −0.14 μB.", "On Rh the Mg would change the volume by +7.3 Å³, and has 4 Si at 2.57 to 2.67 Å. On Y1 it would change the volume by −6.4 Å³, and has 7 Si at 2.89 to 3.39 Å and 4 Rh at 2.90 to 3.13 Å. On Y2 it would change the volume by −4.7 Å³, and has 6 Si at 2.82 to 3.38 Å, 2 Rh at 3.20 Å and 1 Y at 3.40 Å. On Si2 it would change the volume by +9.9 Å³, and has 1 Si at 2.63 Å, 1 Rh at 2.66 Å and 6 Y at 2.97 to 3.13 Å.", "No site between the atoms was calculated. Each cell was relaxed again after the Mg had been pushed 0.3 Å off its place, so that no symmetry could hold it. That gained no more than 0.02 eV. A lower form may still have been missed. Zero-point motion and the entropy of vibrations are left out."]}, "run_times": {"this_property": ["Choice of a supercell: 2 s on 16 vCPUs (Intel Xeon).", "r²SCAN single point, 8 runs (spin-polarised): from 82 s (10 atoms, 840 k-points) to 4.5 min (50 atoms, 168 k-points) on 16 vCPUs, summing to 24 min.", "r²SCAN relaxation in a fixed cell, 15 runs (50 atoms, 16 k-points, spin-polarised): from 40 s (4 steps) to 2.0 min (6 steps) on 16 vCPUs, summing to 16 min.", "Together these used 11 vCPU-hours.", "Its runs, timed or not, include those on the perfect crystal, but not any shared ones behind its elements' energies and its competing phases."]}}